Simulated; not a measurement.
{"formula": "C17H15N3S2", "space_group": "P-1", "property": "orbital make-up of the electronic states", "method": {"name": "r²SCAN+rVV10, with Löwdin's projections of the states", "program": "our DFT code", "known_error": "In our tests on 61 crystals, our DFT code and VASP agreed within 0.05 eV on a centre and 1 point on a share nine times in ten, but another choice of orbitals often changes a share by 10 to 60% of itself, and typically moves a centre by 0.1 eV, or by 0.3 for an early metal's d and 0.7 for a metal's p."}, "notes": ["Our DFT code projects the states on free atoms' orbitals, made orthogonal by Löwdin's method, and our own script averages over energy, so counts and shares are approximate.", "A shell's centre is the mean energy of the middle 80% of its filled states, over all its element's atoms, and its marks are the means around their 10% and 90% points. Its count includes its share of the bonds, so a formally empty shell has one too.", "Energies are from the valence-band top, and states are counted down to −12 eV. A shell may have gaps between its marks, so its centre is a mean and needn't be a level. Weight in a distant band can pull a mark far out, and the centre too.", "The shares of the highest filled and the lowest empty state are means over any states that are degenerate with them. Those within 0.3 eV can differ, since a flatter band nearby can outweigh that state.", "The rest of the states lies in shells that aren't named, such as most elements' outer s, or in no orbital, as between the atoms.", "The remaining notes are on the crystal's structure and ground state.", "In a crystal of molecules, the gap in r²SCAN+rVV10 was typically 35 to 45% narrower than by G₀W₀ in our tests."], "caution": "Some of these results are doubtful; see the notes after them.", "structure": {"cell": {"a": 5.588, "b": 11.35, "c": 12.001, "alpha": 101.1, "beta": 91.7, "gamma": 99.26}, "sites": [["C", "2i", 0.0386, 0.3601, 0.103], ["C", "2i", 0.0376, 0.7526, 0.8675], ["C", "2i", 0.0636, 0.7502, 0.4988], ["C", "2i", 0.0818, 0.1498, 0.091], ["C", "2i", 0.1209, 0.2177, 0.4417], ["C", "2i", 0.1493, 0.7147, 0.2093], ["C", "2i", 0.2093, 0.8379, 0.2063], ["C", "2i", 0.2378, 0.3749, 0.0373], ["C", "2i", 0.2785, 0.1658, 0.0245], ["C", "2i", 0.3151, 0.6551, 0.2551], ["C", "2i", 0.3182, 0.3035, 0.4023], ["C", "2i", 0.3457, 0.7064, 0.7261], ["C", "2i", 0.3602, 0.2792, 0.9983], ["C", "2i", 0.4013, 0.1064, 0.313], ["C", "2i", 0.3966, 0.1574, 0.7035], ["C", "2i", 0.4365, 0.903, 0.2517], ["C", "2i", 0.4577, 0.2804, 0.702], ["H", "2i", -0.0286, 0.6658, 0.1754], ["H", "2i", 0.0199, 0.0618, 0.1126], ["H", "2i", 0.0564, 0.5652, 0.8681], ["H", "2i", 0.0817, 0.655, 0.4762], ["H", "2i", 0.08, 0.883, 0.1687], ["H", "2i", 0.198, 0.8163, 0.4704], ["H", "2i", 0.2196, 0.107, 0.6703], ["H", "2i", 0.2416, 0.3679, 0.3607], ["H", "2i", 0.296, 0.4634, 0.016], ["H", "2i", 0.2684, 0.5593, 0.2576], ["H", "2i", 0.295, 0.8711, 0.8048], ["H", "2i", 0.3257, 0.3257, 0.6671], ["H", "2i", 0.3706, 0.0896, 0.9939], ["H", "2i", 0.439, 0.3568, 0.4743], ["H", "2i", 0.5159, 0.292, 0.9477], ["N", "2i", 0.2338, 0.7793, 0.8014], ["N", "2i", 0.4587, 0.2316, 0.3222], ["N", "2i", 0.4936, 0.9721, 0.7494], ["S", "2i", 0.1669, 0.067, 0.4012], ["S", "2i", 0.2693, 0.5555, 0.6848]], "relaxed_in": "r²SCAN+rVV10", "starting_structure": "a measured one from the Crystallography Open Database"}, "values": {"filled_shells": {"C 2p": {"electrons_per_atom": 2.8, "centre_eV": -4.98, "lower_mark_eV": -9.5, "upper_mark_eV": -1.1}, "H 1s": {"electrons_per_atom": 0.7, "centre_eV": -5.94, "lower_mark_eV": -9.7, "upper_mark_eV": -3.2}, "N 2p": {"electrons_per_atom": 3.5, "centre_eV": -5.43, "lower_mark_eV": -10.4, "upper_mark_eV": -0.7}, "S 3p": {"electrons_per_atom": 4.1, "centre_eV": -2.29, "lower_mark_eV": -6.5, "upper_mark_eV": 0.0}}, "shares_within_0.3_eV_of_the_valence_band_top_percent": {"S 3p": 58, "C 2p": 27, "N 2p": 12, "H 1s": 1, "the rest": 2}, "shares_within_0.3_eV_of_the_conduction_band_bottom_percent": {"C 2p": 61, "N 2p": 16, "S 3p": 16, "H 1s": 1, "the rest": 6}, "shares_of_the_highest_filled_state_percent": {"S 3p": 65, "C 2p": 23, "N 2p": 9, "H 1s": 1, "the rest": 3}, "shares_of_the_lowest_empty_state_percent": {"C 2p": 60, "N 2p": 17, "S 3p": 15, "H 1s": 1, "the rest": 6}}, "ground_state": {"method": "r²SCAN+rVV10", "program": "our DFT code", "energy_above_hull_meV_per_atom": 219, "magnetic_order": "none"}, "notes_on_the_results": {"notes": ["What a shell has below the lowest energy that is counted, as in the 2s bands of N, O and F, is left out, so its count can be short. That limit may run through a band here, so the marks and centres of N 2p may depend on it."]}, "run_times": {"this_property": ["Our DFT code, r²SCAN+rVV10 single point with density of states (74 atoms, 45 k-points, 250-point k-mesh for the density of states): 6.2 min on 16 vCPUs (Intel Xeon)."]}}